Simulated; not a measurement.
{"formula": "Y2Pd6B", "space_group": "Fm-3m", "property": "electric field gradients and quadrupole couplings", "method": {"name": "r²SCAN", "program": "our DFT code", "known_error": "In our tests on 74 crystals, 83 quadrupole couplings of various elements lay typically 10% from the measured ones, and within 25% four times in five, though small ones can be far off."}, "notes": ["The gradients are for atoms at rest. Vzz is the tensor's principal value of largest size. A coupling is the size of eQVzz/h, for the isotope's tabulated quadrupole moment Q (Stone, IAEA, INDC(NDS)-0833, 2021).", "The gradient at Pd is what is left of large parts that cancel. In our repeats of gradients over 0.3 × 10²¹ V/m² that passed our other checks, our DFT code's and VASP's sizes differed by over a quarter at 3 of 36 sites of Pd and 12 of 55 of Pt."], "values": {"sites": {"Y": {"Vzz_1e21_V_per_m2": 0.0}, "Pd": {"Vzz_1e21_V_per_m2": -7.14, "asymmetry": 0.0, "Vzz_axis": "along ⟨100⟩ (towards a neighbouring B)", "isotope": "105Pd", "quadrupole_coupling_size_MHz": 114, "highest_NQR_line_MHz": 34.2}, "B": {"Vzz_1e21_V_per_m2": 0.0}}}, "structure": {"cell": {"a": 8.352}, "sites": [["Y", "8c", 0.25, 0.25, 0.25], ["Pd", "24e", 0.2561, 0, 0], ["B", "4a", 0, 0, 0]], "relaxed_in": "r²SCAN", "starting_structure": "a calculated one from the Open Quantum Materials Database"}, "ground_state": {"method": "r²SCAN", "program": "our DFT code", "energy_above_hull_meV_per_atom": 5, "magnetic_order": "none"}, "notes_on_the_results": {"notes": ["Among the atoms of Pd, Vzz lies along 3 different directions.", "By Löwdin's projections, Pd's d orbitals hold 9.28 electrons, and dxy + dx²−y² − (dxz + dyz)/2 − dz² is +0.13, with z along the axis of Vzz. These counts move charge from anions to cations, so they compare only between sites with like neighbours, and to about 0.03 electron. A positive imbalance makes Vzz more positive, but uneven p orbitals, which aren't counted, often outweigh it.", "The remaining notes are on the crystal's structure and ground state.", "The crystal lies 5 meV per atom above another structure of this formula, one from Alexandria in space group R-3m, which starts out like this one and relaxes to a lower minimum."]}, "run_times": {"this_property": ["Our DFT code, r²SCAN single point with electric field gradients, 2 runs (9 atoms): 12 s (11×11×11 k-mesh) and 19 s (14×14×14 k-mesh) on 4 vCPUs (AMD EPYC).", "Our DFT code, r²SCAN single point (9 atoms, 9×9×9 k-mesh): 9 s on 4 vCPUs (AMD EPYC).", "Together these used 2.7 vCPU-minutes."]}}